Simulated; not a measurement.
{"formula": "Lu2Ti0.5Sn1.5O7", "space_group": "Fd-3m", "property": "random alloy", "of": {"alloy": "Lu2(Ti1-xSnx)2O7", "x": 0.75}, "method": {"name": "r²SCAN on a special quasirandom cell of 110 atoms, at 0 K and without the entropy of mixing; the gap is HSE06's without spin–orbit coupling, self-consistent on one k-point, plus what a dense mesh adds in the end members, and with degenerate band edges averaged", "program": "The DFT code, and icet 4.0 for the arrangement", "known_error": "In our tests on seven alloys with a gap and no moments, whose interaction parameters were between 0 and 0.25 eV, those lay 0.03 eV from measured or fitted values on average, usually above."}, "notes": ["In our tests two codes' mixing energies differed by up to 1.3 meV per atom, which here would be 0.04 eV in the interaction parameter.", "The distances are means over each shared site's 6 nearest atoms."], "structure": {"origin_choice": 2, "cell": {"a": 10.229}, "sites": [["Lu", "16c", 0, 0, 0], [{"Ti": 0.25, "Sn": 0.75}, "16d", 0.5, 0.5, 0.5], ["O", "8a", 0.125, 0.125, 0.125], ["O", "48f", 0.4121, 0.125, 0.125]], "relaxed_in": "r²SCAN", "starting_structure": "one between the relaxed Lu2Ti2O7 and Lu2Sn2O7, both begun in the structure of Lu2Ti2O7, which is a calculated one from the Materials Project"}, "values": {"band_gap_eV": null, "end_members_gaps_in_this_structure_eV": {"Lu2Ti2O7": 4.32, "Lu2Sn2O7": 4.42}, "mixing_energy_meV_per_atom": 4.1, "interaction_parameter_eV_per_shared_site": 0.121, "formation_energy_eV_per_atom": -2.99, "density_g_per_cm3": 8.24, "volume_Å3_per_atom": 12.16, "volume_above_vegards_law_percent": 0.1, "mean_nearest_neighbour_distances_Å": {"Ti–O": 1.96, "Sn–O": 2.04}}, "ground_state": {"method": "r²SCAN", "program": "dft", "energy_above_hull_meV_per_atom": 9}, "notes_on_the_results": {"notes": ["Its gap in HSE06 has no value. Taken as they stand, this cell's levels give 4.80 eV, but that is 0.4 eV above the line between the end members' gaps, and so small a cell probably lacks the clusters that would narrow it.", "Among measured and predicted phases the hull is of Lu2Sn2O7 (Fd-3m) and Lu2Ti2O7 (P2_1), and lies 5 meV per atom below the end members in this structure, from which the mixing energy is taken.", "The structure is the supercell's average, in Lu2Ti2O7's symmetry, and the atoms lie up to 0.29 Å from its sites. A learned potential took the relaxation's first steps, and DFT finished it.", "The formation energy is relative to hcp Lu (ferromagnetic in r²SCAN, unlike the real metal; the moments lower that metal by about 25 meV per Lu atom), grey Sn, ω-Ti (lower in r²SCAN than its usual form) and O₂ molecules."]}, "run_times": {"this_property": ["r²SCAN single point (22 atoms, 4×4×4 k-mesh, spin-polarised): 3 s on one H100 GPU.", "r²SCAN single point (22 atoms, 6×6×6 k-mesh): 14 s on 4 vCPUs (Intel Xeon 6975P-C).", "r²SCAN relaxation (22 atoms, 4×4×4 k-mesh, 5 steps): 19 s on 4 vCPUs (Intel Xeon Platinum 8488C).", "r²SCAN single point with band energies, 2 runs (22 atoms, 4×4×4 k-mesh): 11 s (bands at 5 k-points) and 12 s (bands at 20 k-points) on 4 vCPUs.", "The learned potential PET-MAD, first guess at the structure, which DFT may not use (22 atoms): 17 s on 4 vCPUs (AMD EPYC).", "r²SCAN single point, 5 runs (22 atoms): from 11 s (5×5×5 k-mesh) to 23 s (40 k-points) on 4 vCPUs (Intel Xeon), summing to 95 s.", "r²SCAN relaxation, 3 runs (22 atoms): from 11 s (3×3×3 k-mesh, 2 steps) to 18 s (4×4×4 k-mesh, 4 steps) on 4 vCPUs (Intel Xeon), summing to 45 s.", "r²SCAN relaxation (110 atoms, 2×2×2 k-mesh, 6 steps): 2.0 min on 16 vCPUs (Intel Xeon).", "r²SCAN single point with band energies, 4 runs (22 atoms): from 10 s (5 k-points, bands at 3 k-points) to 19 s (4×4×4 k-mesh, bands at 20 k-points) on 4 vCPUs (Intel Xeon), summing to 53 s.", "r²SCAN single point with band energies (110 atoms, 1 k-point, bands at 16 k-points): 3.7 min on 16 vCPUs (Intel Xeon).", "The learned potential PET-MAD, relaxations of the shaken end members, with the choice of their supercell (110 atoms): 51 s on 4 vCPUs (Intel Xeon).", "HSE06 single point with band energies, 4 runs (22 atoms, bands at 3 k-points): from 25 s (3×3×3 k-mesh) to 59 s (5 k-points) on 16 vCPUs (Intel Xeon), summing to 2.8 min.", "icet and the learned potential PET-MAD, search for a special quasirandom structure, and its relaxation to start DFT from (110 atoms): 82 s on 4 vCPUs (AMD EPYC).", "r²SCAN+SOC single point with band energies, 2 runs (22 atoms, 5 k-points, bands at 3 k-points): 25 to 28 s each on 4 vCPUs (Intel Xeon).", "HSE06 single point with unfolded bands (110 atoms, 1 k-point, bands at 3 k-points): 35 min on 16 vCPUs (Intel Xeon).", "Together these used 12 vCPU-hours and 3 s of an H100.", "Its runs, timed or not, include those on its pure end members."]}}